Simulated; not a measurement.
{"property": "core-level binding energies and their shifts (XPS)", "surface": "bare W(110)", "species": "What this step leaves on the surface.", "step": "Ligand's decomposition on a metal, on bare W(110): first Et is adsorbed alone; and in this step it breaks at its C–H bond", "equation": "Et* → CH₂=CH₂* + H*", "notation": "A star marks what is bound to the surface.", "molecules": ["C₂H₆, ethane"], "structure_from": "r²SCAN+rVV10 in our DFT code relaxed it, after a search with a learned potential. In that functional the step's energy is -0.78 eV, where a negative one is downhill. That doesn't show that the step occurs, and the product may have lower forms.", "series": ["Core levels after a step on several surfaces: first Et is adsorbed alone; and in this step it breaks at its C–H bond, changing the surface", "Core levels after a step on bare W(110): first L is adsorbed alone; and in this step it breaks at its C–H bond, changing the ligand L"], "slab": "The slab was cut from the bulk crystal, with 4 atomic layers. The lowest 2 are held at the bulk's places. Here its cell has 64 W, 2 C and 5 H in all, on 1.13 nm², which makes 0.88 of the added species per nm².", "definition": "A binding energy is the energy that takes one electron out of that atom's core shell, with the other electrons relaxed and the nuclei held, as in the main line of an X-ray photoelectron spectrum (XPS). It counts from the Fermi level. For a shift from a gas, the clean face's work function is added. A shift is this line less the other, so that a positive one is a higher binding energy. Its initial-state part is the change in the depth of the shell's Kohn–Sham level without a hole, and its final-state part is the rest, which is negative where the hole is better screened. Satellites, multiplets and vibrations are left out.", "method": "Plane-wave PAW DFT in VASP 6.6.1, in r²SCAN, RPBE and PBEsol, all on that one structure, with a cutoff of 450 eV, real-space projectors, Gaussian smearing of 0.15 eV, a Γ-centred 3×3 mesh, and the Coulomb kernel cut off across the vacuum. The PAW files are W_sv_GW, C and H. Each energy is the difference of two self-consistent total energies, with and without the hole (ΔSCF). The hole is spherical and has no spin, and the rest of the core is frozen. The runs have no spin. The electron goes to the Fermi level. Our own classical correction, for a charge and its mirror image with the calculated dipole, takes out the repulsion of the hole's periodic images. Charges are Bader's, from critic2, and count the hole's own. They're only a rough guide to a shift, since a hole makes its atom's basin swell, and the border between two atoms of one element moves easily. So a species' gain of Bader electrons overstates what the hole draws from the slab, most of all where its atom is bonded to the surface. A bond here is a distance within about 0.4 Å of the sum of two covalent radii.", "scale": "The calculation gives only differences, so each functional is made to match one measured line of each element, which no shift depends on: C 1s at 290.84 eV in CH4 gas (as given by Wang and Chong, 2025); W 4f7/2 at 31.4 eV from the Fermi level in tungsten (as given by the X-Ray Data Booklet).", "known_errors": "Our lab check was on faces of metals, clean and with atoms or small molecules. r²SCAN missed 19 measured shifts of the substrate's own top atoms by 0.07 eV on average, or 20% of their mean size (RPBE by 0.06 eV and PBEsol by 0.06 eV), and by 0.1 at most, and had the right sign in 15 of the 15 of 0.2 eV or more. It missed 34 binding energies by 0.20 eV on average, or 0.05% (RPBE by 0.26 eV and PBEsol by 0.27 eV), and by 0.7 at most. In a change of those from one species or surface to another it missed by 0.29 eV, or 23% of the changes' mean size. That met our own marks. It had no case like this one, with such a species on this sort of substrate, so these values' errors may be larger. On the molecules by which we chose the PAW files, r²SCAN's shifts differed on average from those of all-electron PySCF, whose whole core relaxes, by 0.05 eV for C (1%; 10 molecules; 0.03 eV in the final-state part alone) and 0.07 eV for W (1%; 4 molecules; 0.03 eV in the final-state part alone). In tests on Al, Cu or Ru, a line moved by 0.02 eV on average and 0.07 at most with the holes twice as far apart, at the same coverage (6 holes, in PBEsol); by 0.01 eV on average and 0.02 at most with a finer k-mesh (6 holes, in PBEsol); by 0.04 eV on average and 0.14 at most with a cutoff of 600 eV and exact projectors (6 holes, in r²SCAN). At the top of a tall species the holes' distance moved one by 0.11 eV. No thicker slab of a metal was tested. No shift of a surface species from a free molecule was checked against measurements, and such a one also has the error of the face's vacuum level. The lines are for this coverage, and include the field of the species in the other cells. In three PBEsol tests outside metals, a quarter of the coverage moved a line by 0.14 to 0.37 eV, or 14 to 27% of the species' change to the vacuum level. A line also depends on its structure: bonds 0.02 Å shorter moved one molecule's Hf 4f by 0.22 eV.", "substrate": {"about": "Its own lines are of a hole in a supercell of 64 atoms of the bulk crystal, at the slab's calculated lattice. The scales' crystals have lattices of their own, so even a pure metal's line can differ a little from the one that sets its scale.", "binding_energy_eV": {"W 4f7/2": {"r²SCAN": 31.39, "RPBE": 31.39, "PBEsol": 31.39}}, "clean_face's_work_function_eV": {"r²SCAN": 4.92, "RPBE": 4.68, "PBEsol": 4.92}, "work_function_with_the_species_in_r²SCAN_eV": 4.4}, "lines": [{"line": "C 1s", "atom": "C1", "which_is": "C in C2H4, bonded to 2 H and C, and to 3 W of the surface", "atoms_like_it_with_itself": 1, "bond_lengths_ang": {"H": [1.1, 1.16], "C": [1.51], "surface W": [2.34, 2.43, 2.46]}, "height_over_the_clean_face's_outermost_heavy_atom_ang": 1.8, "binding_energy_eV": {"r²SCAN": 284.58, "RPBE": 284.66, "PBEsol": 284.75}, "shifts": [{"from": "free C2H6's C bonded to 3 H and C", "eV": {"r²SCAN": -1.23, "RPBE": -1.37, "PBEsol": -1.1}, "initial-state_part_in_r²SCAN_eV": 2.72, "final-state_part_in_r²SCAN_eV": -3.95}], "in_r²SCAN": {"bader_charge_without_and_with_the_hole_e": [-0.53, -1.23], "species'_gain_of_bader_electrons_with_the_hole": 0.71, "correction_for_the_hole's_images_already_included_eV": 0.0}}, {"line": "C 1s", "atom": "C2", "which_is": "C in C2H4, bonded to 2 H and C, and to 2 W of the surface", "atoms_like_it_with_itself": 1, "bond_lengths_ang": {"H": [1.09, 1.13], "C": [1.51], "surface W": [2.17, 2.48]}, "height_over_the_clean_face's_outermost_heavy_atom_ang": 1.9, "binding_energy_eV": {"r²SCAN": 284.13, "RPBE": 284.21, "PBEsol": 284.29}, "shifts": [{"from": "free C2H6's C bonded to 3 H and C", "eV": {"r²SCAN": -1.67, "RPBE": -1.82, "PBEsol": -1.55}, "initial-state_part_in_r²SCAN_eV": 2.17, "final-state_part_in_r²SCAN_eV": -3.84}], "in_r²SCAN": {"bader_charge_without_and_with_the_hole_e": [-0.42, -1.2], "species'_gain_of_bader_electrons_with_the_hole": 0.72, "correction_for_the_hole's_images_already_included_eV": 0.0}}, {"line": "W 4f7/2", "atom": "W3", "which_is": "surface W bonded to H and 10 W, and to 2 C of the species", "atoms_like_it_with_itself": 1, "bond_lengths_ang": {"H": [2.04], "W": "2.71 to 3.18", "species C": [2.17, 2.43]}, "height_over_the_clean_face's_outermost_heavy_atom_ang": 0.1, "binding_energy_eV": {"r²SCAN": 31.39, "RPBE": 31.39, "PBEsol": 31.38}, "shifts": [{"from": "the substrate's own line", "eV": {"r²SCAN": 0.0, "RPBE": 0.0, "PBEsol": -0.01}, "initial-state_part_in_r²SCAN_eV": 0.13, "final-state_part_in_r²SCAN_eV": -0.13}], "in_r²SCAN": {"bader_charge_without_and_with_the_hole_e": [0.46, -0.12], "correction_for_the_hole's_images_already_included_eV": 0.0}}, {"line": "W 4f7/2", "atom": "W4", "which_is": "surface W bonded to H and 10 W", "atoms_like_it_with_itself": 2, "bond_lengths_ang": {"H": [1.91], "W": "2.68 to 3.16"}, "height_over_the_clean_face's_outermost_heavy_atom_ang": 0.0, "binding_energy_eV": {"r²SCAN": 31.19, "RPBE": 31.19, "PBEsol": 31.2}, "shifts": [{"from": "the substrate's own line", "eV": {"r²SCAN": -0.2, "RPBE": -0.2, "PBEsol": -0.2}, "initial-state_part_in_r²SCAN_eV": -0.06, "final-state_part_in_r²SCAN_eV": -0.14}], "in_r²SCAN": {"bader_charge_without_and_with_the_hole_e": [0.12, -0.47], "range_of_the_like_atoms'_initial-state_shifts_from_this_one_eV": [0.0, 0.08], "correction_for_the_hole's_images_already_included_eV": 0.0}}, {"line": "W 4f7/2", "atom": "W5", "which_is": "surface W bonded to H and 10 W, and to C of the species", "atoms_like_it_with_itself": 2, "bond_lengths_ang": {"H": [2.01], "W": "2.69 to 3.16", "species C": [2.34]}, "height_over_the_clean_face's_outermost_heavy_atom_ang": 0.0, "binding_energy_eV": {"r²SCAN": 31.21, "RPBE": 31.22, "PBEsol": 31.22}, "shifts": [{"from": "the substrate's own line", "eV": {"r²SCAN": -0.18, "RPBE": -0.17, "PBEsol": -0.17}, "initial-state_part_in_r²SCAN_eV": -0.02, "final-state_part_in_r²SCAN_eV": -0.16}], "in_r²SCAN": {"bader_charge_without_and_with_the_hole_e": [0.14, -0.43], "range_of_the_like_atoms'_initial-state_shifts_from_this_one_eV": [0.0, 0.08], "correction_for_the_hole's_images_already_included_eV": 0.0}}, {"line": "W 4f7/2", "atom": "W6", "which_is": "surface W bonded to 10 W, and to C of the species", "atoms_like_it_with_itself": 1, "bond_lengths_ang": {"W": "2.69 to 3.18", "species C": [2.46]}, "height_over_the_clean_face's_outermost_heavy_atom_ang": 0.0, "binding_energy_eV": {"r²SCAN": 31.27, "RPBE": 31.28, "PBEsol": 31.28}, "shifts": [{"from": "the substrate's own line", "eV": {"r²SCAN": -0.12, "RPBE": -0.12, "PBEsol": -0.11}, "initial-state_part_in_r²SCAN_eV": 0.04, "final-state_part_in_r²SCAN_eV": -0.16}], "in_r²SCAN": {"bader_charge_without_and_with_the_hole_e": [0.15, -0.43], "correction_for_the_hole's_images_already_included_eV": 0.0}}], "agreement_of_the_functionals": {"shifts_whose_sign_they_agree_on": 5, "shifts_whose_sign_they_disagree_on": 0, "other_shifts_within_0.1_eV_of_zero_in_one_or_more": 1, "their_mean_span": "0.10 eV, or 17% of the shifts' mean size"}, "clean_face's_top_atoms'_binding_energies_in_r²SCAN_eV": ["W bonded to 10 W, 0.0 Å deep: 31.16", "W bonded to 14 W, 2.2 Å deep: 31.40"], "structure": {"about": "In Å, with z along the outward normal. The atoms with lines are numbered, and the rest of the species and the slab's nearest atoms follow.", "cell_ang": [[10.951, 0.0, 0.0], [-3.65, 10.325, 0.0], [0.0, 0.0, 20.0]], "atoms": ["C1 0.00 0.00 0.00", "C2 1.50 -0.05 0.18", "W3 1.40 1.08 -1.67", "W4 0.46 3.71 -1.74", "W5 -0.46 -1.48 -1.76", "W6 -1.34 1.13 -1.72", "H -0.55 0.61 0.72", "H -0.41 -1.06 0.20", "H 1.84 -1.12 0.36", "H 1.94 0.53 0.99", "H 1.74 2.81 -0.64", "W 2.36 -1.46 -1.67", "W -0.43 2.42 -3.91", "W -1.36 -2.77 -3.94", "W 0.48 -0.17 -3.91", "W 1.38 5.00 -3.92", "W -2.25 -0.17 -3.91", "W -2.25 3.70 -1.75", "W -4.05 1.11 -1.75", "W 0.48 -4.03 -1.75", "W -0.44 6.29 -1.74", "W -3.19 -1.46 -1.77", "W 3.22 3.69 -1.75", "W 4.18 1.12 -1.77", "W 2.30 2.43 -3.93", "W 1.39 -2.75 -3.90", "W -1.35 5.00 -3.92", "W -3.17 2.41 -3.92", "W 3.21 -0.16 -3.90", "W -2.26 -4.05 -1.77", "W 2.29 6.29 -1.76"]}, "run_times": ["the ground state of a slab in VASP, in PBEsol and then RPBE and then r²SCAN (71 atoms): 4,040 s on 16 vCPUs (Intel Xeon).", "a core hole of a slab in VASP, in PBEsol and then RPBE and then r²SCAN, 6 runs (71 atoms): 3,455 to 8,938 s each on 16 vCPUs (AMD EPYC)."]}